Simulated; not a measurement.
{"formula": "MgMoO4", "space_group": "P2/c", "property": "Bader charges", "method": {"name": "r²SCAN, with Bader's analysis of the density", "program": "our DFT code", "known_error": "In our tests on over 100 crystals, our DFT code's and VASP's mean charges of an element differed by 0.01 e in the median, and by about 0.3 e at most, in perchlorates, where our DFT code's match a calculation with all the electrons."}, "notes": ["A Bader charge is not an oxidation state: in a salt it's usually smaller, and in an alloy it also counts how the atoms share the space.", "Our own script averages the atoms' charges, and gives any maximum of the density on a bond between two like atoms of a non-metal or metalloid to those atoms.", "The remaining notes are on the crystal's structure and ground state.", "The gap in r²SCAN is typically 20 to 30% too narrow, by our tests."], "caution": "The crystal's structure or ground state is in some doubt; see the notes after the results.", "values": {"mean_charges_e": {"Mg": 1.78, "Mo": 2.87, "O": -1.16}, "mean_basin_volumes_Å3": {"Mg": 4.8, "Mo": 8.6, "O": 13.0}}, "structure": {"cell": {"a": 4.69, "b": 5.701, "c": 4.884, "beta": 89.97}, "sites": [["Mg", "2e", 0, 0.1768, 0.25], ["Mo", "2f", 0.5, 0.6895, 0.25], ["O", "4g", 0.2438, 0.1217, 0.5975], ["O", "4g", 0.2836, 0.3932, 0.0592]], "relaxed_in": "r²SCAN", "starting_structure": "a calculated one from the Materials Cloud three-dimensional crystals database, as copied in the data set Massive Atomic Diversity"}, "ground_state": {"method": "r²SCAN", "program": "our DFT code", "energy_above_hull_meV_per_atom": 6, "magnetic_order": "none"}, "notes_on_the_results": {"notes": ["The remaining notes are on the crystal's structure and ground state.", "The crystal lies 6 meV per atom above another structure of this formula, a measured one (COD 2300504) in space group C2/m."]}, "run_times": {"this_property": ["Our DFT code, r²SCAN single point with Bader charges (12 atoms, 300 k-points): 19 s on 4 vCPUs (AMD EPYC)."]}}